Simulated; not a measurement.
{"formula": "Tl2AgMnCl6", "space_group": "I4/m", "property": "magnetic ordering temperature, exchange couplings and magnons", "method": {"name": "r²SCAN linear response, with a classical Monte Carlo", "program": "The DFT code and UppASD 6.0.2"}, "notes": ["The spins are turned slightly, with all the electrons free to relax, and the energy is mapped on E = −Σ J e·e over pairs of unit vectors, so a positive J favours parallel spins.", "The response leaves out the U with which the crystal was relaxed.", "The Curie–Weiss temperature is much rougher than an ordering temperature, and can have the wrong sign where couplings compete.", "A coupling's neighbours are the number of such pairs that an atom of its first site has, on average.", "The values leave out spin–orbit coupling.", "The remaining notes are on the crystal's structure and ground state.", "r²SCAN+U+rVV10 can choose the wrong magnetic order, or give one to a crystal that really has none."], "caution": "Some of these results are doubtful; see the notes after them.", "structure": {"cell": {"a": 6.991, "c": 10.145}, "sites": [["Tl", "4d", 0, 0.5, 0.25], ["Ag", "2a", 0, 0, 0], ["Mn", "2b", 0, 0, 0.5], ["Cl", "4e", 0, 0, 0.2614], ["Cl", "8h", 0.2196, 0.2931, 0]], "relaxed_in": "r²SCAN+U+rVV10 (U = 1.7 eV on Mn)", "starting_structure": "a calculated one from the Alexandria database"}, "values": {"curie_temperature_K": 413, "mean_field_temperature_K": 491, "curie_weiss_temperature_K": 491, "model_keeps_the_order": true, "magnon_bandwidth_meV": 80, "spin_wave_stiffness_meV_Å2": 660, "exchange_stiffness_pJ_per_m": 4.3, "mean_spins_with_what_they_induce_μB": {"Mn": 4.0}, "chief_couplings": [{"pair": "Mn–Mn", "distance_Å": 6.99, "neighbours": 4, "J_meV": 10.6}, {"pair": "Mn–Mn", "distance_Å": 7.08, "neighbours": 8, "J_meV": 7.3}, {"pair": "Mn–Mn", "distance_Å": 9.89, "neighbours": 4, "J_meV": 4.0}, {"pair": "Mn–Mn", "distance_Å": 10.15, "neighbours": 2, "J_meV": 3.3}]}, "ground_state": {"method": "r²SCAN+U+rVV10", "program": "dft", "energy_above_hull_meV_per_atom": 11, "magnetic_order": "ferromagnetic"}, "notes_on_the_results": {"notes": ["An oxide or a halide without a gap is often a false metal, whose couplings can be far from the real crystal's.", "In this calculation it is a metal. The moment on Ag (0.14 μB) counts as induced, and not as a spin. Induced moments are by Hirshfeld's partitioning.", "All of one atom's couplings add up to: Mn +127 meV. The model fades them out between 12 and 24 Å, and each sum is of the faded ones, though the chief couplings are given whole.", "In the model this order is stable against every small turn, so no spiral, canting or other order lies lower.", "The magnons are from linear spin-wave theory without anisotropy. Their stiffness is the geometric mean of three principal values that run from 580 to 710 meV Å². The higher magnons would be broadened by the electrons' spin flips.", "The response is on a k-mesh of 343 points, with a smearing of 0.1 eV.", "A metal's distant couplings converge slowly. In our test on 142 metals of up to 16 atoms, by the force theorem, a k-mesh 1.5 times as fine, with the couplings faded out by 36 Å, changed the mean-field temperature by a median 1%. It changed those stiffnesses and magnon speeds that we would give as values by a median 3%, and one in ten by over 14%, and it reversed the order's stability against small turns in 9 of the metals.", "The remaining notes are on the crystal's structure and ground state.", "The crystal's relaxation began in space group P-1 with 10 atoms in the primitive cell, and ended within 0.03 Å of the higher symmetry of space group I4/m.", "The crystal comes out as a metal with its U, which suits insulators: a U favours moments, and an order of charges or orbitals that would open a gap can be missed."]}, "run_times": {"this_property": ["r²SCAN single point (10 atoms, 4×4×4 k-mesh, spin-polarised, light settings): 11 s on 16 vCPUs (Intel Xeon).", "r²SCAN single point with exchange couplings (10 atoms, 7×7×7 k-mesh, spin-polarised): 5.9 min on 8 vCPUs (Intel Xeon).", "UppASD, classical Heisenberg Monte Carlo temperature scan with the model's ground state and spin waves (1 spin and 112 couplings per cell, supercells of some thousands of spins): 1.7 min on 2 vCPUs (AMD EPYC).", "Together these used 54 vCPU-minutes."]}}